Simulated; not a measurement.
{"title": "Sb in place of N, by its depth in GaN(0001)-2×2 with Ga adatoms", "sort": "surface segregation", "process": "epitaxy on GaN from the vapour, or its doping, pretreatment or contamination", "equation": "Sb (deep) + N (shallow) → Sb (shallow) + N (deep)", "surface": "GaN(0001)-2×2 with Ga adatoms: the face that ends in Ga, with one adatom over a second-layer atom (the T4 site) and one rest atom in each 2×2 unit. It is clean.", "series": [{"series": "surface segregation, as the dopant changes (its sublattice: anion sites; crystal: GaN; face: (0001)-2×2 with metal adatoms; cover: none)", "what_changes": "the dopant", "here": "Sb"}, {"series": "surface segregation, as the crystal changes (dopant: Sb; its sublattice: anion sites; face: (0001)-2×2 with metal adatoms; cover: none)", "what_changes": "the crystal", "here": "GaN"}, {"series": "surface segregation, as the face changes (dopant: Sb; its sublattice: anion sites; crystal: GaN; cover: none)", "what_changes": "the face", "here": "(0001)-2×2 with metal adatoms"}], "method": {"slab": "The slab has 10 atomic layers, and was built at the bulk's r²SCAN+rVV10 lattice constants. Its lowest two layers are held, as is the underside's ending of H on three dangling bonds in four and BF₃ on the fourth. The top's reconstruction and cover were chosen, and weren't tested against others. The dopant was relaxed from the lattice's sites. No other form, such as an interstitial, was searched for. For this record DFT relaxed all but the 45 held atoms of the slab's 144 (Ga₆₃B₃SbN₅₉H₉F₉), in a periodic cell of 11.01 by 11.01 Å at 120° (1.05 nm²) that is 27.5 Å high.", "dft": "Plane-wave PAW DFT in our DFT code, with a cutoff of 570 eV (around which the plane waves fade out), a 2×2 mesh of k-points shifted from Γ by 0.5 and 0.5 of a step, Gaussian smearing of 0.02 eV and a dipole correction. Structures were converged on r²SCAN+rVV10's own forces, to 0.03 eV/Å unless a doubt says otherwise, by our optimiser, in which a learned potential only chooses the next point. Each energy is then a single point with a search for lower electronic states, magnetic ones included. The values in HSE06-D3(BJ), rev-vdW-DF2 and RPBE are such single points on r²SCAN+rVV10's structures, and not those methods' own minima or saddles. RPBE has no dispersion term, so can put a state that dispersion binds, as it does a large adsorbed molecule, far too high.", "search": "Each slab was relaxed by DFT from the built lattice, with no search for rebuilt forms, so a lower form may exist."}, "known_errors": ["This sort of step missed our check against measurements. Against 6 measured segregation enthalpies on Si(001) and Ge(001), r²SCAN+rVV10 was off by 0.29 eV on average (53% of their mean size), and too low in 4. On the same structures the error was 0.30 eV (53%) in HSE06-D3(BJ), 0.26 eV (47%) in rev-vdW-DF2, 0.28 eV (51%) in RPBE. Of 9 differences over 0.3 eV between those cases, r²SCAN+rVV10 had the right sign in 8, and was off by 0.39 eV (72%) on average. The references are all one laboratory's, from growth that may not have reached equilibrium, and no compound was checked.", "On our structures, mostly of non-metals, VASP's single points repeated 133 of r²SCAN+rVV10's barriers to 0.008 eV on average (1% of their mean size), and 159 reaction energies to 0.012 eV (1%). A finer k-mesh moved such values by under 0.01 eV on average (under 1%), and by 0.17 eV at most.", "Segregation energies can depend more on the k-mesh than that average, where the dopant gives a carrier. A dopant can also give its carrier to the surface's own states, and its energy then needn't have levelled off by the deep reference's layer.", "Energies are electronic ones, extrapolated to no smearing, with no zero-point, thermal or entropy terms and no spin–orbit coupling. They hold for this slab and coverage, and the slab's size wasn't varied for this case."], "doubts": ["Some of these results are doubtful; see the notes after them."], "values": [{"quantity": "segregation energy to the second atomic layer", "definition": "The neutral slab's energy with the Sb atom there, less that with it in the sixth atomic layer, so it's negative where the shallower site is favoured. There is one Sb atom to 105 Å² of the face, so neither state is the dilute bulk's. Where a layer has several such sites, the lowest counts.", "eV": {"r²SCAN+rVV10": -3.44, "HSE06-D3(BJ)": -3.04, "rev-vdW-DF2": -3.36, "RPBE": -3.55}, "agreement": "The slab's 3 methods with dispersion agree on the sign, and span 0.40 eV, or 12% of r²SCAN+rVV10's value. RPBE, without dispersion, has the same sign as r²SCAN+rVV10."}, {"quantity": "segregation energy to the fourth atomic layer", "definition": "As for the value before, at this site.", "eV": {"r²SCAN+rVV10": -0.83, "HSE06-D3(BJ)": -0.84, "rev-vdW-DF2": -0.78, "RPBE": -0.8}, "agreement": "The slab's 3 methods with dispersion agree on the sign, and span 0.06 eV, or 7% of r²SCAN+rVV10's value. RPBE, without dispersion, has the same sign as r²SCAN+rVV10."}], "notes": ["HSE06-D3(BJ)'s values are less sure, since the program warned of the state “Sb in the second atomic layer” (changed order).", "rev-vdW-DF2's values are less sure, since the program warned of the state “Sb in the second atomic layer” (changed order, unconfirmed state).", "RPBE's values are less sure, since the program warned of the state “Sb in the second atomic layer” (changed order, unconfirmed state)."], "states": {"about": "All of these are r²SCAN+rVV10's, unless a key names another method. An atom's number is its place in the cell, and a bonded neighbour is any atom within about 1.3 times the sum of the covalent radii, which at a saddle can be a mere contact. Atoms' moments are Hirshfeld's. A slab's gap and edges are those of the whole thin slab at its k-points, surface states and underside included, so they aren't the material's own. Those points omit Γ, so they can overstate even the slab's gap, and serve only to compare states. The dipole is the whole cell's, and is positive where its positive end is on top.", "each": [{"state": "Sb in the second atomic layer", "formula": "Ga₆₃B₃SbN₅₉H₉F₉", "forms_relaxed_by_dft": 2, "bonded_neighbours_Å": {"Sb16": "Ga1 2.49, Ga6 2.50, Ga4 2.52, Ga28 2.84"}, "bader_charges_e": {"Sb16": -0.41}, "moments_muB": {"cell": -2.0, "Ga6": -0.32, "Ga143": -0.32, "Ga144": -0.26, "Ga5": -0.11}, "gap_eV": {"r²SCAN+rVV10": 0.34, "HSE06-D3(BJ)": 0.55}, "band_edges_from_the_vacuum_eV": {"r²SCAN+rVV10": {"highest_filled": -4.37, "lowest_empty": -4.03}, "HSE06-D3(BJ)": {"highest_filled": -4.34, "lowest_empty": -3.79}}, "dipole_e_Å": 1.13, "positions_Å": "Ga1 3.33 -0.61 19.37; Ga4 7.09 1.67 19.55; Ga6 3.35 3.73 19.41; Sb16 4.57 1.55 19.38; Ga28 4.58 1.58 16.54"}, {"state": "Sb in the fourth atomic layer", "formula": "Ga₆₃B₃SbN₅₉H₉F₉", "forms_relaxed_by_dft": 2, "bonded_neighbours_Å": {"Sb39": "Ga27 2.40, Ga25 2.40, Ga29 2.40, Ga51 2.41, Ga3 2.83"}, "bader_charges_e": {"Sb39": -0.76}, "gap_eV": {"r²SCAN+rVV10": 1.09, "HSE06-D3(BJ)": 1.58}, "band_edges_from_the_vacuum_eV": {"r²SCAN+rVV10": {"highest_filled": -4.81, "lowest_empty": -3.71}, "HSE06-D3(BJ)": {"highest_filled": -4.9, "lowest_empty": -3.31}}, "dipole_e_Å": 1.07, "positions_Å": "Ga3 0.92 1.59 18.66; Ga25 2.04 -0.36 16.68; Ga27 -1.33 1.59 16.68; Ga29 2.04 3.54 16.68; Sb39 0.92 1.59 15.83; Ga51 0.92 1.59 13.42"}, {"state": "Sb in the sixth atomic layer", "formula": "Ga₆₃B₃SbN₅₉H₉F₉", "forms_relaxed_by_dft": 2, "bonded_neighbours_Å": {"Sb65": "Ga77 2.36, Ga54 2.36, Ga55 2.36, Ga51 2.37, Ga29 3.18"}, "bader_charges_e": {"Sb65": -0.69}, "gap_eV": {"r²SCAN+rVV10": 1.17, "HSE06-D3(BJ)": 1.65}, "band_edges_from_the_vacuum_eV": {"r²SCAN+rVV10": {"highest_filled": -4.92, "lowest_empty": -3.75}, "HSE06-D3(BJ)": {"highest_filled": -5.01, "lowest_empty": -3.36}}, "dipole_e_Å": 1.11, "positions_Å": "Ga29 1.85 3.21 16.45; Ga51 0.71 1.23 14.08; Ga54 4.07 3.18 14.03; Ga55 0.72 5.11 14.02; Sb65 1.83 3.16 13.27; Ga77 1.83 3.17 10.92"}]}, "notes_on_the_results": {"doubts": ["As DFT relaxed the state “Sb in the second atomic layer”, Ga5–Ga143, Ga8–Ga143 and Ga143–Ga144 formed, and Ga1–Ga143, Ga6–Ga143 and Sb16–Ga143 parted.", "The slab is bonded otherwise in the state “Sb in the second atomic layer” than in “Sb in the sixth atomic layer” (Ga5–Ga143, Ga8–Ga143 and Ga143–Ga144 formed, and Ga1–Ga143 and Ga6–Ga143 parted), so the energy between them includes that rebuilding.", "The slab is bonded otherwise in the state “Sb in the fourth atomic layer” than in “Sb in the sixth atomic layer” (Ga29–N65 parted), so the energy between them includes that rebuilding.", "The single point of the state “Sb in the second atomic layer” has a force of 0.16 eV/Å, where the run that made its structure had 0.02.", "The program warned of the electronic state or energy of the state “Sb in the second atomic layer” (changed order, unconfirmed state)."]}, "run_times": ["r²SCAN+rVV10 relaxation in our DFT code, with the learned potential PET-MAD choosing the steps, 7 runs (144 atoms): 176 to 1,923 s each on 16 vCPUs (AMD EPYC, Intel Xeon).", "r²SCAN+rVV10 single point in our DFT code, with a search for lower electronic states, 7 runs (144 atoms): 357 to 3,316 s each on 16 vCPUs (AMD EPYC, AMD EPYC 9755, Intel Xeon).", "rev-vdW-DF2 single point in our DFT code, with a search for lower electronic states, 3 runs (144 atoms): 204 to 2,031 s each on 16 vCPUs (AMD EPYC, Intel Xeon).", "RPBE single point in our DFT code, with a search for lower electronic states, 3 runs (144 atoms): 195 to 1,027 s each on 16 vCPUs (AMD EPYC, AMD EPYC 9755, Intel Xeon).", "HSE06-D3(BJ) single point in our DFT code, with a search for lower electronic states, 3 runs (144 atoms): 35 to 121 s each on one H100."]}